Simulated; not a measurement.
{"formula": "LaTi0.625Y0.375O3", "space_group": "Pnma", "property": "random alloy", "of": {"alloy": "LaTi1-xYxO3", "x": 0.375}, "method": {"name": "r²SCAN+U (U = 1.4 eV on Ti) on a special quasirandom cell of 80 atoms, at 0 K and without the entropy of mixing; the gap is HSE06's without spin–orbit coupling, from that cell's highest filled level to its lowest empty one", "program": "The DFT code, and icet 4.0 for the arrangement", "known_error": "In our tests on seven magnetic oxides of Ti or V, HSE06's gap was 0.9 to 2.2 eV wider than the measured one."}, "notes": ["The gap is that of one small arrangement, whose outermost levels may lie on a few atoms, so it can differ in a larger cell.", "HSE06 can hold up the moments of an open d shell, and open a false gap in a compound that is really a metal, or make a real gap far too wide.", "r²SCAN+U can choose the wrong magnetic order for an end member, or give one to a crystal that really has none.", "The distances are means over each shared site's 6 nearest atoms."], "caution": "Some of these results are doubtful; see the notes after them.", "values": {"band_gap_eV": 2.11, "mixing_energy_meV_per_atom": 26.7, "interaction_parameter_eV_per_shared_site": 0.57, "formation_energy_eV_per_atom": -3.652, "net_spin_moment_μB_per_atom": 0.0, "mean_sizes_of_spin_moments_in_atomic_spheres_μB": {"Ti": 0.66}, "density_g_per_cm3": 6.09, "volume_Å3_per_atom": 13.63, "volume_above_vegards_law_percent": 0.4, "mean_nearest_neighbour_distances_Å": {"Ti–O": 2.08, "Y–O": 2.23}}, "structure": {"cell": {"a": 5.865, "b": 8.125, "c": 5.722}, "sites": [["La", "4c", 0.0529, 0.25, 0.4862], [{"Ti": 0.625, "Y": 0.375}, "4a", 0, 0, 0], ["O", "4c", 0.4671, 0.25, 0.6051], ["O", "8d", 0.2009, 0.5547, 0.7012]], "relaxed_in": "r²SCAN+U", "starting_structure": "one between the relaxed LaTiO3 and LaYO3, both begun in the structure of LaTiO3, which is a measured one from the Crystallography Open Database"}, "ground_state": {"method": "r²SCAN+U", "program": "dft", "energy_above_hull_meV_per_atom": 32}, "notes_on_the_results": {"notes": ["LaYO3 keeps this space group, but differs much from LaTiO3 in its atoms' places or its cell's shape, and the mixing energy and Vegard's law are taken from that form.", "Among measured and predicted phases the hull is of LaTiO3 (Pnma), La2O3 (P-3m1) and Y2O3 (Ia-3), and lies 5 meV per atom below those end members.", "The cell's spins were started in the antiferromagnetic order that was found for LaTiO3, with its ions' orbitals filled as in the end members. No other start was tried, so a lower state may exist, and a real alloy's spins may be disordered. The mixing energy is taken from each end member's own lowest state, which for LaYO3 has no moments.", "The search for the arrangement kept half of the Y atoms on the sites of each direction of spin, as a random alloy has them on average. The cell is partly ordered, since its pairs' correlations miss a random alloy's by up to 0.56, so its mixing energy may differ from a random alloy's.", "A U can give moments to a compound with one d electron that really has none, as it does the metal SrVO₃, and VO₂, whose ions really pair. An end member here has similarly small moments, so the alloy's values may share that doubt.", "The structure is the supercell's average, in LaTiO3's symmetry, and the atoms lie up to 0.31 Å from its sites. A learned potential took the relaxation's first steps, and DFT finished it.", "The formation energy is relative to double hcp La, Ti's fitted energy, hcp Y (ferromagnetic in r²SCAN, unlike the real metal; the moments lower that metal by about 40 meV per Y atom) and O₂'s fitted energy."]}, "run_times": {"this_property": ["r²SCAN+U single point, 11 runs (20 atoms): from 8 s (72 k-points, light settings) to 18 s (90 k-points, spin-polarised, light settings) on 4 vCPUs (AMD EPYC), summing to 2.7 min.", "r²SCAN+U single point, 21 runs (spin-polarised): from 9 s (20 atoms, 72 k-points, light settings) to 23 min (80 atoms, 48 k-points) on 16 vCPUs, summing to 30 min.", "r²SCAN+U search for the lowest filling of the orbitals, 2 runs (20 atoms, 18 k-points, spin-polarised, light settings): 11 to 94 s each on 4 vCPUs (AMD EPYC).", "r²SCAN+U relaxation, 4 runs (spin-polarised): from 22 s (20 atoms, 36 k-points, 8 steps) to 5.8 min (80 atoms, 12 k-points, 6 steps) on 16 vCPUs, summing to 7.5 min.", "r²SCAN+U single point with band energies, 4 runs (spin-polarised): from 21 s (20 atoms, 150 k-points, bands at 43 k-points) to 56 min (80 atoms, 48 k-points, bands at 48 k-points) on 16 vCPUs, summing to 67 min.", "The learned potential PET-MAD, first guess at the structure, which DFT may not use (20 atoms): 13 s on 4 vCPUs (AMD EPYC).", "r²SCAN single point, 3 runs (20 atoms): from 15 s (36 k-points, spin-polarised) to 22 s (144 k-points) on 4 vCPUs (AMD EPYC), summing to 55 s.", "r²SCAN relaxation (20 atoms, 36 k-points, 6 steps): 8 s on 16 vCPUs (AMD EPYC).", "r²SCAN relaxation (20 atoms, 24 k-points, 6 steps): 21 s on 4 vCPUs (AMD EPYC).", "r²SCAN single point with band energies, 3 runs (20 atoms, 144 k-points): from 10 s (bands at 15 k-points) to 17 s (bands at 73 k-points) on 16 vCPUs (AMD EPYC), summing to 38 s.", "The learned potential PET-OMat, relaxations of the shaken end members, with the choice of their supercell (80 atoms): 22 s on 4 vCPUs (Intel Xeon).", "icet and the learned potential PET-OMat, search for a special quasirandom structure, and its relaxation to start DFT from, 2 runs (80 atoms): 31 to 58 s each on 4 vCPUs.", "r²SCAN+U relaxation, unconverged (80 atoms, 12 k-points, spin-polarised, 7 steps): 16 min on 16 vCPUs (Intel Xeon).", "HSE06 single point with band energies (80 atoms, 4 k-points, bands at 2 k-points, spin-polarised): 5.8 min on 32 vCPUs (Intel Xeon).", "Together these used 36 vCPU-hours.", "Its runs, timed or not, include those on its pure end members."]}}